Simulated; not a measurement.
{"formula": "ZnSe", "space_group": "F-43m", "property": "the electronic and static permittivities, Born charges and optical vibrations at Γ", "method": {"name": "the dielectric response, starting from the crystal as relaxed in PBEsol", "program": "our DFT code", "run_in": "PBEsol", "as_run": ["Our DFT code calculated the response to a field and the vibrations at Γ by perturbation theory in PBEsol, for the relaxed crystal. The k-mesh may be coarse for the vibrations. It wasn't refined further, since a small error in their forces would change the static permittivity by under 4%."], "by_quantity": ["birefringence: PBEsol, of the electrons alone, at long wavelengths; in size", "refractive index: PBEsol, of the electrons alone, at long wavelengths"], "in_general": "Perturbation theory gives the electronic permittivity and, except in most magnets, the Born charges. Where it can't take the ground state's functional, another stands in. Harmonic vibrations give the ions' part. Against measurements, r²SCAN's electronic permittivity was typically 5% off (HSE06's 2%), at worst 31% high or 66% low, and the top frequency 3%. Across 120 crystals, r²SCAN's static permittivity was typically 4% off below 20, and 21% above. Our DFT code gives the electrons' response and force constants. A repeat uses VASP. Our own scripts take slopes where runs give only forces or Berry phases, impose symmetry and sum rules, find the modes, and apply Gonze and Lee's formulas.", "caveats": ["In our tests r²SCAN's ε∞ was 7% above measurement in GaAs, but 29% in Cu₂O, whose band edge has d states."]}, "caution": "Some of these results are doubtful; see the notes after them.", "values": {"electronic_permittivity": 7.44, "static_permittivity": 10.3, "refractive_index": 2.727, "birefringence": 0, "lowest_optical_vibration_at_Γ_in_cm⁻¹": 209, "highest_vibration_at_Γ_without_the_longitudinal_shift_in_cm⁻¹": 209, "highest_vibration_at_Γ_with_the_longitudinal_shift_in_cm⁻¹": 246}, "structure": {"cell": {"a": 5.634}, "sites": [["Zn", "4a", 0, 0, 0], ["Se", "4c", 0.25, 0.25, 0.25]], "relaxed_in": "PBEsol", "starting_structure": "a measured one from the Crystallography Open Database"}, "notes_on_the_results": {"notes": ["Our DFT code calculated the response to a field and the vibrations at Γ by perturbation theory in PBEsol, for the relaxed crystal. The k-mesh may be coarse for the vibrations. It wasn't refined further, since a small error in their forces would change the static permittivity by under 4%.", "Electronic permittivity ε∞, with the ions held: 7.44. Well below the gap and above the vibrations, the mean gives a refractive index of 2.727. In PBEsol, whose gaps are usually too narrow, the least direct gap is only 1.24 eV, so the index and the figures that follow from it may be too large. In our tests r²SCAN's ε∞ was 7% above measurement in GaAs, but 29% in Cu₂O, whose band edge has d states.", "Born charges in e, as means over directions: Zn +2.02, Se −2.02.", "Static permittivity, with the ions free and the cell held: 10.3. The ions' part comes from the vibration at 209 cm⁻¹, whose kinetic energy is 55% Zn and 45% Se.", "Optical vibrations at Γ, without the longitudinal shift, in cm⁻¹: 209* (×3). Those marked * are infrared-active. With the field that a long polar wave brings, the highest frequency in any direction is 246 cm⁻¹."], "on_the_method": {"caveats": ["In PBEsol, whose gaps are usually too narrow, the least direct gap is only 1.24 eV, so the index and the figures that follow from it may be too large."]}}, "run_times": {"this_calculation": ["Our DFT code, PBEsol DFPT Γ-point phonons, permittivity and Born charges with their ground state (2 atoms, 8×8×8 k-mesh, 10×10×10 non-uniform k-mesh for the field's response in a reduced basis): 15 s on 4 vCPUs (Intel Xeon)."]}}